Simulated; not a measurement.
{"formula": "C", "crystal": "diamond", "space_group": "Fd-3m", "property": "how much a point defect lowers the lattice thermal conductivity", "of": {"defect": "Zn between the atoms", "charge": 2, "unpaired_electrons": 0, "masses_amu": {"Zn": 65.4}, "1e20_per_cm3_as_percent_of_the_atoms": 0.056}, "series": ["Defects between the atoms in diamond, at a charge of +2, as scatterers of heat", "Zn between the atoms in diamond, at each charge, as a scatterer of heat", "Zn between the atoms in different crystals, at a charge of +2, as a scatterer of heat"], "method": {"programs": "VASP 6.6.1 for the forces, phono3py 4.13 for three-phonon scattering and the Boltzmann equation, FourPhonon 1.3 for four-phonon scattering, and our own scripts for the sum over the three lowest branches, isotope scattering (by Tamura's formula), relaxations, force constants and T-matrix", "steps": ["The defect's spin and starting structure were taken from a separate search of ours in VASP, among several structures. By that search's energies in r²SCAN, set against HSE06's band edges, this is its stable charge for Fermi levels from 0 to 1.28 eV above the valence-band top, in a gap of 5.3 eV.", "It was relaxed in r²SCAN in supercells of 64 and 216 sites, and from r²SCAN's structure in HSE06 and in PBEsol in 64, each at that method's own lattice constants, in a uniform background charge. Since one k-point can distort a defect in the small supercell, r²SCAN relaxed it there with 4 symmetric ones, and the force that one alone then leaves was taken out of the other two methods' relaxations. Its distances and stretching constants are given for the large supercell in r²SCAN, and for the small one in the other two.", "In each of those, force constants were calculated for the guest and its first neighbours, and for any far-moved or spin-bearing atoms and their neighbours, by moves of ±0.02 Å, with symmetry used for equivalent atoms. HSE06 and PBEsol take the change from the small supercell to the large one from r²SCAN. Further out, to about 7 Å, the change in the force constants comes from the defect's strain and the pure crystal's third-order constants.", "Each phonon's rate of scattering is the T-matrix's, which holds to all orders for one defect in an endless crystal (after Mingo and others, 2010). It's averaged over the defect's orientations, multiplied by the concentration, and added to the phonon's other rates. A rate that is given for a frequency is a weighted mean over the phonons within about 12% of it, each scaled to it as the fourth power (or within about 20% and as the square, for the pure crystal's). So near a sharp resonance it can be far from the rate at that very frequency. Mass and bonds interfere, so their separate parts don't add up to the whole. A resonance here is a frequency at which one scattering channel's phase shift rises through an odd multiple of π/2, where that channel scatters as strongly as it can. It may be sharp or very broad, and is counted only if the shift goes on by at least 0.1π before it falls back. The shifts are found with the crystal's spectrum smoothed over about 0.2% of its highest frequency, so a resonance that needs a sharper feature of that spectrum, such as a flat band's edge, isn't counted. In 200 tests on coarser grids of frequencies and wavevectors, 96% gave the same result within 3%. In the others the lowest resonance moved by up to 60%, or was found on only one grid.", "The pure crystal was relaxed in each method, at 0 K and with no thermal expansion. HSE06's was relaxed in r²SCAN with the hybrid's change in the forces and stress added, as found in a supercell of 64 atoms.", "Its harmonic force constants come from moving each atom by ±0.02 Å, in r²SCAN in a supercell of 216 atoms. HSE06's and PBEsol's are those, plus the method's own difference from r²SCAN in 64 atoms. Each supercell has one k-point, away from Γ, and a cutoff of 420 eV.", "Its third- and fourth-order constants were fitted to the forces in small, randomly shaken supercells, in r²SCAN and in PBEsol. HSE06 has no fit of its own. It takes r²SCAN's, with the third order multiplied by 1.06, the ratio of the two methods' cubic forces in one shaken supercell.", "The conductivity is the lattice's alone, with three-phonon, four-phonon and natural isotope scattering, and is a mean over directions unless one is named. Relaxation times were summed over a mesh of 29,791 wavevectors, except in the three lowest branches, which our own script summed over 6,000 distinct ones that crowd towards Γ. There the three- and four-phonon rates are interpolated, with the three-phonon ones near Γ calculated on meshes two and four times as fine. For longer waves than were calculated, both are taken to fall as the square of the frequency. What the full solution of the Boltzmann equation adds to the relaxation times' result was taken from a mesh of 9,261 wavevectors, and the tunnelling between branches was added."], "known_error": "This method missed our pass mark against measurements at 300 K. For 11 impurities that give few free carriers, r²SCAN's added thermal resistivity is typically off by a factor of 1.6, either way, where the mark was 1.5. The worst three are off by 2.5 to 3, and the conductivity itself typically by 22%. Of 21 pairs of their samples that differ clearly, 15 are in the right order. A twelfth impurity gave no result. No interstitial is in that check. It's much worse for dopants that give free carriers. For five in Si, 3C-SiC and GaN, the measured added resistivity is typically four times r²SCAN's, and can be far more, probably because the carriers' own scattering is left out. So these values aren't those of a crystal with that many free carriers. The change in the force constants is cut off beyond the nearest atoms, in every method alike. Against r²SCAN's own forces for a frozen sound wave, on ten dopants, that put the bonds' part of the scattering off by about 10% in the middle of the acoustic band, and by a typical factor of 1.5 (2.7 at worst) at the lowest frequencies tested, either way. Against published calculations of 12 defects, r²SCAN's added resistivity is within 40% for nine. For three shallow dopants it's about two to four times smaller than theirs, which we haven't explained."}, "results": {"r²SCAN": {"mean_conductivity_at_300_K_without_free_carriers_W_per_m_K": {"pure": 2250, "1e17 per cm³": 2210, "1e18 per cm³": 1980, "1e19 per cm³": 1110, "1e20 per cm³": 285, "1e21 per cm³": 63.8}, "defects_per_cm3_that_lower_it_by": {"a tenth": 7.7e+17, "half": 9.7e+18}, "with_1e20_defects_per_cm3": {"fall_at_300_K_percent": 87, "added_thermal_resistivity_at_300_K_m_K_per_kW": 3.1, "conductivity_at_300_K_with_part_of_the_scattering_W_per_m_K": {"the change of the bonds alone, as if the guest had no mass": 285}, "other_conductivities_W_per_m_K": {"at 200 K": {"pure": 4770, "with_defects": 347}, "at 400 K": {"pure": 1540, "with_defects": 283}, "at 600 K": {"pure": 964, "with_defects": 279}, "with boundaries that limit free paths to 20 nm, at 300 K": {"pure": 77.9, "with_defects": 53.5}, "with boundaries that limit free paths to 100 nm, at 300 K": {"pure": 314, "with_defects": 117}, "with boundaries that limit free paths to 1000 nm, at 300 K": {"pure": 1220, "with_defects": 180}}, "below_which_half_of_the_heat_is_carried_by_relaxation_times_at_300_K": {"frequency_THz": {"pure": 14}, "free_path_nm": {"pure": 500}}, "mean_scattering_rates_of_phonons_at_300_K_per_ns": {"4 THz": {"by_the_defects": 720, "by_their_bonds_alone": 28, "in_the_pure_crystal": 4.3}, "6 THz": {"by_the_defects": 120, "by_their_bonds_alone": 450, "in_the_pure_crystal": 8.7}, "8 THz": {"by_the_defects": 70, "by_their_bonds_alone": 990, "in_the_pure_crystal": 13}, "12 THz": {"by_the_defects": 200, "by_their_bonds_alone": 240, "in_the_pure_crystal": 19}, "16 THz": {"by_the_defects": 290, "by_their_bonds_alone": 250, "in_the_pure_crystal": 21}, "24 THz": {"by_the_defects": 200, "by_their_bonds_alone": 240, "in_the_pure_crystal": 40}}}, "lowest_resonance": {"frequency_THz": 4.3}, "the_guest's_neighbours": [{"to": "4 C", "distance_Å": 1.75, "stretching_constant_eV_per_Å2": 28.8}, {"to": "6 C", "distance_Å": 1.94, "stretching_constant_eV_per_Å2": 13.0}], "principal_stiffnesses_against_moving_that_atom_alone_eV_per_Å2": {"Zn": [43.2, 43.2, 43.2]}}, "HSE06": {"mean_conductivity_at_300_K_without_free_carriers_W_per_m_K": {"pure": 2510, "1e17 per cm³": 2470, "1e18 per cm³": 2210, "1e19 per cm³": 1250, "1e20 per cm³": 336, "1e21 per cm³": 82.1}, "defects_per_cm3_that_lower_it_by": {"a tenth": 7.8e+17, "half": 9.9e+18}, "with_1e20_defects_per_cm3": {"fall_at_300_K_percent": 87, "added_thermal_resistivity_at_300_K_m_K_per_kW": 2.6, "conductivity_at_300_K_with_part_of_the_scattering_W_per_m_K": {"the change of the bonds alone, as if the guest had no mass": 356}, "other_conductivities_W_per_m_K": {"at 200 K": {"pure": 5440, "with_defects": 453}, "at 400 K": {"pure": 1700, "with_defects": 321}, "at 600 K": {"pure": 1060, "with_defects": 310}, "with boundaries that limit free paths to 20 nm, at 300 K": {"pure": 79.3, "with_defects": 55.3}, "with boundaries that limit free paths to 100 nm, at 300 K": {"pure": 323, "with_defects": 124}, "with boundaries that limit free paths to 1000 nm, at 300 K": {"pure": 1300, "with_defects": 197}}, "below_which_half_of_the_heat_is_carried_by_relaxation_times_at_300_K": {"frequency_THz": {"pure": 14}, "free_path_nm": {"pure": 580}}, "mean_scattering_rates_of_phonons_at_300_K_per_ns": {"4 THz": {"by_the_defects": 57, "by_their_bonds_alone": 10, "in_the_pure_crystal": 3.3}, "6 THz": {"by_the_defects": 320, "by_their_bonds_alone": 100, "in_the_pure_crystal": 6.9}, "8 THz": {"by_the_defects": 77, "by_their_bonds_alone": 660, "in_the_pure_crystal": 11}, "12 THz": {"by_the_defects": 140, "by_their_bonds_alone": 310, "in_the_pure_crystal": 17}, "16 THz": {"by_the_defects": 280, "by_their_bonds_alone": 250, "in_the_pure_crystal": 19}, "24 THz": {"by_the_defects": 210, "by_their_bonds_alone": 250, "in_the_pure_crystal": 38}}}, "lowest_resonance": {"frequency_THz": 5.0}, "the_guest's_neighbours": [{"to": "4 C", "distance_Å": 1.73, "stretching_constant_eV_per_Å2": 30.6}, {"to": "6 C", "distance_Å": 1.92, "stretching_constant_eV_per_Å2": 14.4}], "principal_stiffnesses_against_moving_that_atom_alone_eV_per_Å2": {"Zn": [45.7, 45.7, 45.7]}}, "PBEsol": {"mean_conductivity_at_300_K_without_free_carriers_W_per_m_K": {"pure": 2220, "1e17 per cm³": 2180, "1e18 per cm³": 1950, "1e19 per cm³": 1110, "1e20 per cm³": 284, "1e21 per cm³": 61.9}, "defects_per_cm3_that_lower_it_by": {"a tenth": 7.8e+17, "half": 1e+19}, "with_1e20_defects_per_cm3": {"fall_at_300_K_percent": 87, "added_thermal_resistivity_at_300_K_m_K_per_kW": 3.1, "conductivity_at_300_K_with_part_of_the_scattering_W_per_m_K": {"the change of the bonds alone, as if the guest had no mass": 282}, "other_conductivities_W_per_m_K": {"at 200 K": {"pure": 4770, "with_defects": 340}, "at 400 K": {"pure": 1510, "with_defects": 284}, "at 600 K": {"pure": 934, "with_defects": 279}, "with boundaries that limit free paths to 20 nm, at 300 K": {"pure": 79.5, "with_defects": 54.9}, "with boundaries that limit free paths to 100 nm, at 300 K": {"pure": 319, "with_defects": 120}, "with boundaries that limit free paths to 1000 nm, at 300 K": {"pure": 1210, "with_defects": 184}}, "below_which_half_of_the_heat_is_carried_by_relaxation_times_at_300_K": {"frequency_THz": {"pure": 14}, "free_path_nm": {"pure": 490}}, "mean_scattering_rates_of_phonons_at_300_K_per_ns": {"4 THz": {"by_the_defects": 1300, "by_their_bonds_alone": 36, "in_the_pure_crystal": 4.1}, "6 THz": {"by_the_defects": 93, "by_their_bonds_alone": 680, "in_the_pure_crystal": 8.2}, "8 THz": {"by_the_defects": 67, "by_their_bonds_alone": 840, "in_the_pure_crystal": 13}, "12 THz": {"by_the_defects": 210, "by_their_bonds_alone": 210, "in_the_pure_crystal": 19}, "16 THz": {"by_the_defects": 260, "by_their_bonds_alone": 230, "in_the_pure_crystal": 22}, "24 THz": {"by_the_defects": 200, "by_their_bonds_alone": 240, "in_the_pure_crystal": 42}}}, "lowest_resonance": {"frequency_THz": 4.0}, "the_guest's_neighbours": [{"to": "4 C", "distance_Å": 1.74, "stretching_constant_eV_per_Å2": 29.2}, {"to": "6 C", "distance_Å": 1.92, "stretching_constant_eV_per_Å2": 13.4}], "principal_stiffnesses_against_moving_that_atom_alone_eV_per_Å2": {"Zn": [42.6, 42.6, 42.6]}}}, "agreement": "At 300 K, 1e20 of these defects per cm³ lower the mean conductivity by 87% in r²SCAN, 87% in HSE06 and 87% in PBEsol. So the methods agree closely on the added resistivity, whose largest value is 1.19 times the smallest. The lowest resonance is at 4.3 THz in r²SCAN, 5.0 THz in HSE06 and 4.0 THz in PBEsol.", "structure": {"host": {"cell_in_Å": {"r²SCAN": {"a": 3.561}, "HSE06": {"a": 3.543}, "PBEsol": {"a": 3.555}}, "sites_in_r²SCAN": [["C", "8a", 0.125, 0.125, 0.125]], "origin_choice": 2, "starting_structure": "a measured one from the Crystallography Open Database"}, "the_guest's_place_in_r²SCAN_as_fractions_of_the_cell": [0.874, 0.376, 0.876], "nearby_atoms_in_r²SCAN_in_Å_from_the_guest_with_x_along_a_and_y_in_the_plane_of_a_and_b": [["Zn", 0.0, 0.0, 0.0], ["C", 1.02, -1.02, 1.0], ["C", 1.02, 1.0, -1.02], ["C", -1.0, -1.02, -1.02], ["C", -1.01, 1.01, 1.01], ["C", 0.0, 0.0, 1.93], ["C", 0.0, 1.93, 0.0], ["C", -1.93, 0.0, 0.0], ["C", 1.94, -0.01, -0.01], ["C", 0.01, -1.94, -0.01], ["C", 0.01, -0.01, -1.94]]}, "notes": {"on all the methods": ["These values are for this defect alone, spread at random, with no clusters or precipitates. The higher concentrations may be far more than the crystal can dissolve.", "A charged defect comes with free carriers or with other defects that balance its charge, and their own scattering is left out, as is any heat that carriers conduct. For a shallow dopant, the free carriers can scatter more than the dopant does.", "Spin–orbit coupling is left out.", "In r²SCAN, the added resistivity at 1e20 per cm³ changes by 0.67% without the finest mesh of wavevectors, by relaxation times.", "In the small supercell, one k-point leaves a force of up to 0.16 eV/Å in r²SCAN on the structure that was relaxed with several. So the defect feels its periodic images strongly there, and the other methods' differences from r²SCAN are less sure.", "The pure crystal's own force constants and scattering rates were calculated once beforehand, in 65 core-hours, which the runs below leave out.", "VASP prints its BRMIX warning once in a charged cell's first, rough run, since that starts from neutral atoms' density. That one is harmless."]}, "run_times": ["r²SCAN relaxation in VASP (65 atoms): 413 s on 32 vCPUs (AMD EPYC).", "r²SCAN relaxation in VASP, 2 runs (65 to 217 atoms): 105 to 1,019 s each on 16 vCPUs (AMD EPYC).", "r²SCAN force constants in VASP, 3 runs (65 to 217 atoms): 345 to 2,049 s each on 16 vCPUs (AMD EPYC).", "the change in the force constants, and the supercell's stability, 4 runs: 2 to 3 s each on 4 vCPUs (AMD EPYC, Intel Xeon).", "the T-matrix, and the Boltzmann equation in phono3py, 3 runs: 453 to 576 s each on 16 vCPUs (AMD EPYC).", "the scattering's phase shifts, for any resonances, 3 runs: 79 to 85 s each on 16 vCPUs (AMD EPYC, Intel Xeon).", "HSE06 relaxation in VASP (65 atoms): 256 s on 16 vCPUs (AMD EPYC).", "HSE06 force constants in VASP (65 atoms): 810 s on 16 vCPUs (AMD EPYC).", "PBEsol relaxation in VASP (65 atoms): 36 s on 16 vCPUs (AMD EPYC).", "PBEsol force constants in VASP (65 atoms): 123 s on 16 vCPUs (AMD EPYC)."]}